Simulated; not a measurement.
{"formula": "K7Au5O2", "space_group": "Immm", "property": "electric field gradients and quadrupole couplings", "method": {"name": "r²SCAN", "program": "dft", "known_error": "These runs use's own PAW data, which differ from the ground state's."}, "notes": ["The gradients are for atoms at rest. Vzz is the tensor's principal value of largest size. A coupling is the size of eQVzz/h, for the isotope's tabulated quadrupole moment Q (Stone, IAEA, INDC(NDS)-0833, 2021). A site's number counts its element's sites in the structure's order.", "Spin–orbit coupling is left out, which can move the gradients at and beside Au. In our tests it moved some heavy elements' by next to nothing, and Bi's in Bi₂Se₃ by over half.", "The remaining notes are on the crystal's structure and ground state.", "In an intermetallic compound, boride, carbide or silicide of a transition metal, the gap in r²SCAN can be too wide as well as too narrow.", "With spin–orbit coupling a gap in r²SCAN is usually too narrow, so it needn't be nearer the real one than the gap without."], "values": {"sites": {"K1": {"Vzz_1e21_V_per_m2": -5.96, "asymmetry": 0.04, "isotope": "39K", "quadrupole_coupling_size_MHz": 8.69, "highest_NQR_line_MHz": 4.35}, "K2": {"Vzz_1e21_V_per_m2": -6.27, "asymmetry": 0.08, "isotope": "39K", "quadrupole_coupling_size_MHz": 9.14, "highest_NQR_line_MHz": 4.57}, "K3": {"Vzz_1e21_V_per_m2": -2.53, "asymmetry": 0.49, "isotope": "39K", "quadrupole_coupling_size_MHz": 3.69, "highest_NQR_line_MHz": 1.92}, "Au1": {"Vzz_1e21_V_per_m2": -57.8, "asymmetry": 0.02, "Vzz_axis": "along b (towards a neighbouring O)", "isotope": "197Au", "quadrupole_coupling_size_MHz": 765, "highest_NQR_line_MHz": 382}, "Au2": {"Vzz_1e21_V_per_m2": 10.7, "asymmetry": 0.05, "Vzz_axis": "along b", "isotope": "197Au", "quadrupole_coupling_size_MHz": 141, "highest_NQR_line_MHz": 70.6}, "Au3": {"Vzz_1e21_V_per_m2": 8.63, "asymmetry": 0.55, "Vzz_axis": "along b", "isotope": "197Au", "quadrupole_coupling_size_MHz": 114, "highest_NQR_line_MHz": 59.9}, "O": {"Vzz_1e21_V_per_m2": 10.9, "asymmetry": 0.03, "isotope": "17O", "quadrupole_coupling_size_MHz": 6.72, "highest_NQR_line_MHz": 2.01}}}, "structure": {"cell": {"a": 5.295, "b": 9.103, "c": 15.993}, "sites": [["K", "2a", 0, 0, 0], ["K", "4h", 0, 0.2164, 0.5], ["K", "8l", 0, 0.2795, 0.1635], ["Au", "2d", 0.5, 0, 0.5], ["Au", "4i", 0, 0, 0.2911], ["Au", "4j", 0.5, 0, 0.1618], ["O", "4g", 0, 0.2791, 0]], "relaxed_in": "r²SCAN", "starting_structure": "a calculated one, made by putting other elements into a structure from the Materials Project or the Crystallography Open Database and relaxing it with the learned potential PET-OMat"}, "ground_state": {"method": "r²SCAN", "program": "dft", "energy_above_hull_meV_per_atom": 21, "magnetic_order": "none"}, "notes_on_the_results": {"notes": ["By Löwdin's projections in the DFT code, Au1's d orbitals hold 9.53 electrons, and dxy + dx²−y² − (dxz + dyz)/2 − dz² is +0.44, with z along the axis of Vzz; Au2's d orbitals hold 9.94 electrons, and dxy + dx²−y² − (dxz + dyz)/2 − dz² is 0.00, with z along the axis of Vzz; Au3's d orbitals hold 9.94 electrons, and dxy + dx²−y² − (dxz + dyz)/2 − dz² is 0.00, with z along the axis of Vzz. These counts move charge from anions to cations, so they compare only between sites with like neighbours, and to about 0.03 electron. A positive imbalance makes Vzz more positive, but uneven p orbitals, which aren't counted, often outweigh it.", "The gradient at Au1, Au2 and Au3 is less sure than the known error says. Those of linear gold(I) were 11 to 38% too small, and those of square-planar gold(III) up to 1.9 mm/s off, most of all where the measured one is near zero."]}, "run_times": {"this_property": ["r²SCAN single point with electric field gradients (14 atoms, 96 k-points): 23 s on 4 vCPUs (Intel Xeon).", "r²SCAN single point (14 atoms, 96 k-points): 43 s on 4 vCPUs (Intel Xeon).", "Together these used 4.4 vCPU-minutes."]}}